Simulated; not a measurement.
{"formula": "SnAs2Se4", "space_group": "Cmcm", "property": "refractive index and optical absorption", "method": {"name": "r²SCAN by independent particles, moved to HSE06's gap, without excitons, local fields, phonons or spin–orbit coupling", "program": "dft", "known_error": "In our tests on 54 crystals with direct gaps over 1.2 eV, it missed the refractive index measured below the gap by 3% on average, while Abbe numbers were about a quarter too high, and absorption near the edge was often only half the measured."}, "notes": ["Coordinates of k are in the reciprocal axes of the conventional cell."], "caution": "The crystal's structure or ground state is in some doubt; see the notes after the results.", "structure": {"cell": {"a": 3.886, "b": 12.966, "c": 13.737}, "sites": [["Sn", "4c", 0, 0.067, 0.25], ["As", "8f", 0, 0.3564, 0.0534], ["Se", "4a", 0, 0, 0], ["Se", "4c", 0, 0.4234, 0.25], ["Se", "8f", 0, 0.2691, 0.6122]], "relaxed_in": "r²SCAN", "starting_structure": "a calculated one from the Alexandria database"}, "values": {"refractive_index_at_long_wavelengths": 5.44, "electronic_permittivity": 29.6, "refractive_index_at_589_nm": 4.84, "refractive_index_at_589_nm_by_polarisation": {"along a": 4.62, "along b": 4.99, "along c": 5.49}, "birefringence_at_long_wavelengths": 1.752, "birefringence_at_589_nm": 0.867, "abbe_number": null, "onset_of_direct_absorption_at_1_per_μm_eV": 0.72, "onset_above_band_gap_eV": 0.45, "onset_of_direct_absorption_at_10_per_μm_eV": 0.98, "direct_absorption_at_589_nm_per_μm": 73, "efficiency_of_an_ideal_solar_cell_0.5_μm_thick_by_direct_absorption_percent": 3.1}, "ground_state": {"method": "r²SCAN", "program": "dft", "energy_above_hull_meV_per_atom": 108, "magnetic_order": "none"}, "notes_on_the_results": {"notes": ["Every transition is moved up by 0.21 eV, which makes the least direct gap 0.52 eV, as in HSE06. The band gap in HSE06 is 0.27 eV, and without phonons nothing is absorbed between the two.", "The transition across r²SCAN's least direct gap, at the zone-boundary point k = (0, 1, 0), is allowed: its Kane energy 2|p|²/m is 1.15 eV, as a mean over polarisations (0.00 along a, 3.5 along b and 0.00 along c).", "The polarisations' onsets lie close together: their spread, from where one reaches 1 per μm to where all do, is 0.05 eV.", "Up to 8 eV, the mean ε₂, smoothed by 0.1 eV, has a peak of 34 at 1.9 eV.", "Light of 589 nm lies above the direct gap, so the index there is the real part of a complex one, which we haven't tested and which can change fast with the wavelength. The mean index doesn't rise from 656 nm to 486, where it is 5.21 and 3.99, so it has no Abbe number.", "Sunlight (AM1.5G) offers 69.0 mA/cm² above the band gap of 0.27 eV, of which a film 500 nm thick on a mirror, with no reflection at its front, absorbs 60.6 by direct transitions. With only the radiative loss of a perfect absorber with that gap, a film's efficiency would be 3.1%.", "The onsets share the error of HSE06's gap. In our tests on 27 semiconductors to which it gave under 1 eV, HSE06 missed the measured gap by 0.2 eV on average.", "The remaining notes are on the crystal's structure and ground state.", "In r²SCAN, a gap as narrow as this crystal's is often half the real one, or less."]}, "run_times": {"this_property": ["HSE06 single point with band energies, 5 runs (14 atoms, 54 k-points): from 38 s (bands at 9 k-points) to 51 s (bands at 5 k-points) on 16 vCPUs (AMD EPYC), summing to 3.9 min.", "r²SCAN single point with independent-particle optics (14 atoms, 192 k-points, 172 bands, k·p interpolation between the k-points): 2.6 min on 4 vCPUs (AMD EPYC).", "r²SCAN single point with independent-particle optics (14 atoms, 192 k-points, 1 k-point for the optics, 18 empty bands): 60 s on 4 vCPUs (AMD EPYC).", "Together these used 77 vCPU-minutes."]}}